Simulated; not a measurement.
{"property": "core-level binding energies and their shifts (XPS)", "surface": "Ru(0001), with a quarter layer of O in hcp hollows (2×2)", "species": "ZrCl4 (zirconium tetrachloride), adsorbed whole. Its Zr is bonded to 1 O and 1 Ru of the surface; 2 of its Cl are each bonded to 1 Ru of the surface; 1 of its Cl is bonded to 2 Ru of the surface.", "structure_from": "r²SCAN+rVV10 in our DFT code relaxed it, after a search with a learned potential. It's the lowest structure found in which the adsorbate stays whole, and its reactions, which may lead lower, weren't searched for. In that functional it lies at -2.89 eV from the clean slab and the free adsorbate.", "series": ["Core levels after adsorption of compounds of Zr on Ru(0001), with a quarter layer of O in hcp hollows (2×2), changing the ligands", "Core levels after adsorption of the compounds MCl4 on Ru(0001), with a quarter layer of O in hcp hollows (2×2), changing the central atom M", "Core levels after adsorption of ZrCl4 on metals with adsorbed O, changing the metal, with its usual cover of O", "Core levels after adsorption of ZrCl4 on the metals, nitrides and oxides that meet in selective deposition, changing the surface", "Core levels after adsorption of ZrCl4 on Ru(0001), changing how the surface is ended"], "slab": "The slab was cut from the bulk crystal, with 4 atomic layers. The lowest 2 are held at the bulk's places. Here its cell has 64 Ru, 4 O, Zr and 4 Cl in all, on 1.01 nm², which makes 0.99 of the added species per nm².", "definition": "A binding energy is the energy that takes one electron out of that atom's core shell, with the other electrons relaxed and the nuclei held, as in the main line of an X-ray photoelectron spectrum (XPS). It counts from the Fermi level. For a shift from a gas, the clean face's work function is added. A shift is this line less the other, so that a positive one is a higher binding energy. Its initial-state part is the change in the depth of the shell's Kohn–Sham level without a hole, and its final-state part is the rest, which is negative where the hole is better screened. Satellites, multiplets and vibrations are left out.", "method": "Plane-wave PAW DFT in VASP 6.6.1, in r²SCAN, RPBE and PBEsol, all on that one structure, with a cutoff of 450 eV, real-space projectors, Gaussian smearing of 0.15 eV, a shifted 3×3 mesh, and the Coulomb kernel cut off across the vacuum. The PAW files are Ru, O, Zr_sv and Cl_GW. Each energy is the difference of two self-consistent total energies, with and without the hole (ΔSCF). The hole is spherical and has no spin, and the rest of the core is frozen. The runs have no spin. The electron goes to the Fermi level. Our own classical correction, for a charge and its mirror image with the calculated dipole, takes out the repulsion of the hole's periodic images. Charges are Bader's, from critic2, and count the hole's own. They're only a rough guide to a shift, since a hole makes its atom's basin swell, and the border between two atoms of one element moves easily. So a species' gain of Bader electrons overstates what the hole draws from the slab, most of all where its atom is bonded to the surface. A bond here is a distance within about 0.4 Å of the sum of two covalent radii.", "scale": "The calculation gives only differences, so each functional is made to match one measured line of each element, which no shift depends on: Zr 3d5/2 at 178.8 eV from the Fermi level in zirconium (as given by the X-Ray Data Booklet); Cl 2p3/2 at 207.39 eV in HCl gas (as given by Beach, 1985); Ru 3d5/2 at 280 eV from the Fermi level in ruthenium (as given by the X-Ray Data Booklet); O 1s at 539.9 eV in H2O gas (as given by Ozaki et al., 2016).", "known_errors": "Our lab check was on faces of metals, clean and with atoms or small molecules. r²SCAN missed 19 measured shifts of the substrate's own top atoms by 0.07 eV on average, or 20% of their mean size (RPBE by 0.06 eV and PBEsol by 0.06 eV), and by 0.1 at most, and had the right sign in 15 of the 15 of 0.2 eV or more. It missed 34 binding energies by 0.20 eV on average, or 0.05% (RPBE by 0.26 eV and PBEsol by 0.27 eV), and by 0.7 at most. In a change of those from one species or surface to another it missed by 0.29 eV, or 23% of the changes' mean size. That met our own marks. It had no case like this one, with such a species on this sort of substrate, so these values' errors may be larger. A transition metal's own line in a compound is less sure: r²SCAN missed 6 measured shifts of Ti, Cr, Fe and Co between gases by 0.45 eV on average, or 18% (HSE06 by 0.30 eV). The scale of Zr is set in a metallic crystal, and carries over to other materials less well. On such scales r²SCAN's binding energies of gases were off from measurements by -0.1 to +0.1 eV for Sn, -1.2 to -0.3 eV for Ti, -1.1 to -0.3 eV for Cr, +0.3 to +0.4 eV for Fe and +0.2 to +0.9 eV for Co (at most 0.3%), and no other element was tested. A distance between such a line and another element's has that error too, and shifts between like compounds should be surer. On the molecules by which we chose the PAW files, r²SCAN's shifts differed on average from those of all-electron PySCF, whose whole core relaxes, by 0.05 eV for Zr (2%; 4 molecules; 0.05 eV in the final-state part alone), 0.09 eV for Cl (3%; 7 molecules; 0.03 eV in the final-state part alone), 0.34 eV for Ru (5%; 3 molecules; 0.07 eV in the final-state part alone) and 0.03 eV for O (2%; 8 molecules; 0.05 eV in the final-state part alone). In tests on Al, Cu or Ru, a line moved by 0.02 eV on average and 0.07 at most with the holes twice as far apart, at the same coverage (6 holes, in PBEsol); by 0.01 eV on average and 0.02 at most with a finer k-mesh (6 holes, in PBEsol); by 0.04 eV on average and 0.14 at most with a cutoff of 600 eV and exact projectors (6 holes, in r²SCAN). At the top of a tall species the holes' distance moved one by 0.11 eV. No thicker slab of a metal was tested. No shift of a surface species from a free molecule was checked against measurements, and such a one also has the error of the face's vacuum level. The lines are for this coverage, and include the field of the species in the other cells. In three PBEsol tests outside metals, a quarter of the coverage moved a line by 0.14 to 0.37 eV, or 14 to 27% of the species' change to the vacuum level. A line also depends on its structure: bonds 0.02 Å shorter moved one molecule's Hf 4f by 0.22 eV.", "substrate": {"about": "Its own lines are of a hole in a supercell of 96 atoms of the bulk crystal, at the slab's calculated lattice. The scales' crystals have lattices of their own, so even a pure metal's line can differ a little from the one that sets its scale.", "binding_energy_eV": {"Ru 3d5/2": {"r²SCAN": 279.99, "RPBE": 280.0, "PBEsol": 279.99}}, "clean_face's_work_function_eV": {"r²SCAN": 5.21, "RPBE": 5.02, "PBEsol": 5.3}, "work_function_with_the_species_in_r²SCAN_eV": 5.44}, "lines": [{"line": "Zr 3d5/2", "atom": "Zr1", "which_is": "Zr in ZrCl4, bonded to 4 Cl, and to O and Ru of the surface", "atoms_like_it_with_itself": 1, "bond_lengths_ang": {"Cl": [2.35, 2.52, 2.55, 2.55], "surface O": [2.02], "surface Ru": [2.74]}, "height_over_the_clean_face's_outermost_heavy_atom_ang": 1.5, "binding_energy_eV": {"r²SCAN": 180.94, "RPBE": 180.74, "PBEsol": 180.64}, "shifts": [{"from": "free ZrCl4's Zr bonded to 4 Cl", "eV": {"r²SCAN": -3.2, "RPBE": -3.24, "PBEsol": -3.01}, "initial-state_part_in_r²SCAN_eV": -0.09, "final-state_part_in_r²SCAN_eV": -3.11}], "in_r²SCAN": {"bader_charge_without_and_with_the_hole_e": [2.31, 2.02], "species'_gain_of_bader_electrons_with_the_hole": 1.09, "correction_for_the_hole's_images_already_included_eV": 0.0}}, {"line": "Cl 2p3/2", "atom": "Cl2", "which_is": "Cl in ZrCl4, bonded to Zr, and to 2 Ru of the surface", "atoms_like_it_with_itself": 1, "bond_lengths_ang": {"Zr": [2.52], "surface Ru": [2.69, 2.7]}, "height_over_the_clean_face's_outermost_heavy_atom_ang": 1.2, "binding_energy_eV": {"r²SCAN": 198.83, "RPBE": 198.84, "PBEsol": 198.87}, "shifts": [{"from": "free ZrCl4's Cl bonded to Zr", "eV": {"r²SCAN": -1.96, "RPBE": -2.04, "PBEsol": -1.84}, "initial-state_part_in_r²SCAN_eV": 0.73, "final-state_part_in_r²SCAN_eV": -2.69}], "in_r²SCAN": {"bader_charge_without_and_with_the_hole_e": [-0.58, -0.04], "species'_gain_of_bader_electrons_with_the_hole": 0.58, "correction_for_the_hole's_images_already_included_eV": -0.01}}, {"line": "Cl 2p3/2", "atom": "Cl3", "which_is": "Cl in ZrCl4, bonded to Zr, and to Ru of the surface", "atoms_like_it_with_itself": 2, "bond_lengths_ang": {"Zr": [2.55], "surface Ru": [2.48]}, "height_over_the_clean_face's_outermost_heavy_atom_ang": 1.3, "binding_energy_eV": {"r²SCAN": 198.48, "RPBE": 198.51, "PBEsol": 198.54}, "shifts": [{"from": "free ZrCl4's Cl bonded to Zr", "eV": {"r²SCAN": -2.31, "RPBE": -2.36, "PBEsol": -2.17}, "initial-state_part_in_r²SCAN_eV": 0.15, "final-state_part_in_r²SCAN_eV": -2.46}], "in_r²SCAN": {"bader_charge_without_and_with_the_hole_e": [-0.59, -0.02], "species'_gain_of_bader_electrons_with_the_hole": 0.56, "correction_for_the_hole's_images_already_included_eV": -0.02}}, {"line": "Cl 2p3/2", "atom": "Cl4", "which_is": "Cl in ZrCl4, bonded to Zr", "atoms_like_it_with_itself": 1, "bond_lengths_ang": {"Zr": [2.35]}, "height_over_the_clean_face's_outermost_heavy_atom_ang": 3.7, "binding_energy_eV": {"r²SCAN": 198.43, "RPBE": 198.47, "PBEsol": 198.45}, "shifts": [{"from": "free ZrCl4's Cl bonded to Zr", "eV": {"r²SCAN": -2.36, "RPBE": -2.4, "PBEsol": -2.25}, "initial-state_part_in_r²SCAN_eV": -0.47, "final-state_part_in_r²SCAN_eV": -1.89}], "in_r²SCAN": {"bader_charge_without_and_with_the_hole_e": [-0.6, 0.03], "species'_gain_of_bader_electrons_with_the_hole": 0.71, "correction_for_the_hole's_images_already_included_eV": -0.19}}, {"line": "Ru 3d5/2", "atom": "Ru5", "which_is": "surface Ru bonded to O and 9 Ru, and to Cl of the species", "atoms_like_it_with_itself": 2, "bond_lengths_ang": {"O": [2.01], "Ru": "2.57 to 2.86", "species Cl": [2.69]}, "height_over_the_clean_face's_outermost_heavy_atom_ang": -1.1, "binding_energy_eV": {"r²SCAN": 280.07, "RPBE": 280.06, "PBEsol": 280.07}, "shifts": [{"from": "the substrate's own line", "eV": {"r²SCAN": 0.07, "RPBE": 0.06, "PBEsol": 0.08}, "initial-state_part_in_r²SCAN_eV": 0.17, "final-state_part_in_r²SCAN_eV": -0.1}], "in_r²SCAN": {"bader_charge_without_and_with_the_hole_e": [0.31, -0.01], "correction_for_the_hole's_images_already_included_eV": 0.0}}, {"line": "O 1s", "atom": "O6", "which_is": "surface O bonded to 3 Ru, and to Zr of the species", "atoms_like_it_with_itself": 1, "bond_lengths_ang": {"Ru": [2.12, 2.13, 2.14], "species Zr": [2.02]}, "height_over_the_clean_face's_outermost_heavy_atom_ang": 0.2, "binding_energy_eV": {"r²SCAN": 530.78, "RPBE": 530.83, "PBEsol": 531.06}, "in_r²SCAN": {"bader_charge_without_and_with_the_hole_e": [-1.07, -0.74], "correction_for_the_hole's_images_already_included_eV": 0.0}}, {"line": "Ru 3d5/2", "atom": "Ru7", "which_is": "surface Ru bonded to 9 Ru, and to Cl of the species", "atoms_like_it_with_itself": 2, "bond_lengths_ang": {"Ru": "2.59 to 2.73", "species Cl": [2.48]}, "height_over_the_clean_face's_outermost_heavy_atom_ang": -1.2, "binding_energy_eV": {"r²SCAN": 279.68, "RPBE": 279.72, "PBEsol": 279.74}, "shifts": [{"from": "the substrate's own line", "eV": {"r²SCAN": -0.31, "RPBE": -0.28, "PBEsol": -0.25}, "initial-state_part_in_r²SCAN_eV": -0.27, "final-state_part_in_r²SCAN_eV": -0.04}], "in_r²SCAN": {"bader_charge_without_and_with_the_hole_e": [0.11, -0.18], "correction_for_the_hole's_images_already_included_eV": 0.0}}, {"line": "Ru 3d5/2", "atom": "Ru8", "which_is": "surface Ru bonded to O and 9 Ru, and to Zr of the species", "atoms_like_it_with_itself": 1, "bond_lengths_ang": {"O": [2.14], "Ru": "2.53 to 2.77", "species Zr": [2.74]}, "height_over_the_clean_face's_outermost_heavy_atom_ang": -1.2, "binding_energy_eV": {"r²SCAN": 279.71, "RPBE": 279.74, "PBEsol": 279.74}, "shifts": [{"from": "the substrate's own line", "eV": {"r²SCAN": -0.28, "RPBE": -0.25, "PBEsol": -0.25}, "initial-state_part_in_r²SCAN_eV": -0.31, "final-state_part_in_r²SCAN_eV": 0.03}], "in_r²SCAN": {"bader_charge_without_and_with_the_hole_e": [-0.04, -0.32], "correction_for_the_hole's_images_already_included_eV": 0.0}}], "agreement_of_the_functionals": {"shifts_whose_sign_they_agree_on": 6, "shifts_whose_sign_they_disagree_on": 0, "other_shifts_within_0.1_eV_of_zero_in_one_or_more": 1, "their_mean_span": "0.13 eV, or 8% of the shifts' mean size"}, "clean_face's_top_atoms'_binding_energies_in_r²SCAN_eV": ["O bonded to 3 Ru, 0.0 Å deep: 530.12", "Ru bonded to O and 9 Ru, 1.1 Å deep: 280.10", "Ru bonded to 9 Ru, 1.2 Å deep: 279.49", "Ru bonded to 12 Ru, 3.2 Å deep: 280.20"], "structure": {"about": "In Å, with z along the outward normal. The atoms with lines are numbered, and the rest of the species and the slab's nearest atoms follow.", "cell_ang": [[10.788, 0.0, 0.0], [-5.394, 9.343, 0.0], [0.0, 0.0, 22.0]], "atoms": ["Zr1 0.00 0.00 0.00", "Cl2 -2.17 -1.26 -0.24", "Cl3 -1.28 2.20 -0.19", "Cl4 0.79 0.46 2.17", "Ru5 -1.37 -2.27 -2.60", "O6 1.35 0.78 -1.28", "Ru7 -1.33 2.32 -2.66", "Ru8 0.00 0.00 -2.74", "Cl 1.28 -2.20 -0.19", "O -1.34 -3.97 -1.52", "Ru 2.76 -0.03 -2.64", "Ru 1.36 2.41 -2.64", "Ru 1.34 -2.31 -2.66", "Ru -0.02 -1.56 -4.73", "Ru -1.36 0.76 -4.73", "Ru -2.65 -0.04 -2.60", "Ru -2.68 -1.55 -4.70", "Ru -2.71 3.13 -4.70", "Ru 1.36 0.78 -4.79", "Ru 0.02 3.13 -4.72", "Ru -1.35 -3.89 -4.75", "Ru 0.08 4.62 -2.62", "Ru -4.07 -2.34 -2.71", "Ru -2.77 4.63 -2.63", "Ru -4.06 2.44 -2.63", "Ru -2.78 -4.73 -2.63", "Ru 0.09 -4.74 -2.63", "O -4.11 0.81 -1.52", "O -1.33 5.46 -1.51", "Ru 4.03 2.33 -2.72"]}, "run_times": ["the ground state of a slab in VASP, in PBEsol and then RPBE and then r²SCAN (73 atoms): 1,799 s on 16 vCPUs (AMD EPYC).", "a core hole of a slab in VASP, in PBEsol and then RPBE and then r²SCAN, 8 runs (73 atoms): 1,511 to 3,022 s each on 16 vCPUs (AMD EPYC, Intel Xeon)."]}